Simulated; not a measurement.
{"film": "amorphous Ge₂As₃Se₅", "guest": "Mo", "charge": "0", "method": "Plane-wave PAW DFT in our DFT code, at Γ, in fixed periodic cells with one added atom of the guest. Many starts were proposed by a learned potential, and r²SCAN found every structure here, with a cutoff of 330 eV, coarse grids and a held total spin. Energies are single points at those structures, with a free spin and the program's search for lower electronic states, in r²SCAN, r²SCAN+rVV10 and PBEsol at 570 eV, and in HSE06 and DD-PBE0 at 510 eV. (The cutoffs are smooth, and the program's warnings quote their upper ends, 10% higher.) Another method may prefer another site, spin or path than r²SCAN's. DD-PBE0 is PBE0 with 1/ε∞ of exact exchange, here 0.14. A full shell with a wide gap was tested for a magnetic state only in r²SCAN. There is no spin–orbit coupling, and no thermal or zero-point term. A cell's highest filled and lowest empty Kohn–Sham levels are given where they lie at the guest, shifted for its images, which can put them outside the gap.", "cells": "The film is modelled by 6 periodic cells, with no surface, which were chosen from 10 for a low energy and a wide gap. First a learned NEP potential quenched them from the melt at a median rate of about 0.5 K/ps under 0.3 GPa, and the learned PET-MAD-S 1.6 annealed those. r²SCAN, in an earlier build of our DFT code, then aged each by keeping whichever of over 100 local disturbances lowered it, and r²SCAN+rVV10 relaxed it to zero stress. This record uses 2 of them.", "check_against_measurements": "This film and charge haven't been checked. In the method's main check, which it missed, singly charged ions' barriers in SiO₂ and As₂Se₃ were about a quarter too low. Six looser comparisons were from 56% too low to 31% too high, and four disputed or doubtful measurements were missed by factors of 2 to 9.", "known_errors": "Cells' barriers scatter by a median 21% of their mean. A missed chain leaves a barrier too high, and a missed site too low. Searched twice as hard from another seed, 11 barriers under 2.8 eV moved by a mean of 7% (37% at worst). Higher ones are usually too high: 11 moved by a mean of 12% (39% at worst), mostly downwards. The RPA, at r²SCAN's structures, differed from 113 full shells' barriers by a mean of 4%, and VASP's r²SCAN from 14 barriers by 1%. In cells four times as large, 9 barriers at charge +1 moved by a mean of 1.4%, and 3 other saddles weren't found again. Real films have rarer and deeper traps, and other defects, than a few small cells do.", "film_alone": {"atoms_in_a_cell": {"As": 30, "Ge": 20, "Se": 50}, "density_g_per_cm3": 4.48, "r²SCAN_permittivity_at_Γ_as_a_median_of_three_cells": {"static": 9.21, "optical": 6.99}, "gap_at_Γ_eV": {"r²SCAN": 1.32, "r²SCAN+rVV10": 1.31, "PBEsol": 1.06, "HSE06": 1.78, "DD-PBE0": 1.85}, "flaws_summed_over_these_cells": {"As with 4 bonds": 1, "Ge with 3 bonds": 2, "Ge with 2 bonds": 2, "Se with 3 bonds": 3, "Se with 1 bonds": 2}}, "definitions": "A cell's barrier is the highest top on the lowest chain of hops found that takes the guest from its lowest site to a site at least 10 Å away, and counts from the lowest site. The search, in r²SCAN, pulled the guest from the low sites in many directions, ran elastic bands between some of them, converged the saddles that mattered, and relaxed to both sides of each. The other methods were run only at the first site and r²SCAN's one or two highest tops, so they can miss their own highest. It's that atom's own barrier, with no field and no other defect. The charge is the whole cell's, and the barrier has no correction for its images. The film's strain energy is that of its atoms as they stand, with the guest taken away, over the untouched film. Its lasting change compares the last site with the first, each emptied and relaxed. Two of the film's atoms count as bonded up to 0.33 Å over their covalent radii's sum, unless both are Si, Ge, B or P and they share two or more N, O or C neighbours. A bond is listed as broken or made only if their distance also changes by over 0.5 Å, and a metal's contacts with metals, Si or Ge aren't listed.", "this_charge's_mean_energy_over_the_stablest_at_mid-gap_eV": {"r²SCAN": 0.0, "HSE06": 0.0}, "mean_barrier_eV": {"r²SCAN": 2.4, "r²SCAN+rVV10": 2.39, "PBEsol": 2.17, "HSE06": 2.57, "DD-PBE0": 2.44}, "methods_spread_percent_of_r²SCAN's": 17, "methods_agree_on_the_cells'_order": true, "rates": {"about": "log₁₀ of the rate a second of such a move, from each method's mean barrier, with an assumed prefactor of 10¹³ a second, no field, and the film and the charge unchanged. An error of 0.2 eV is 1.5 powers of ten at 400 °C.", "100 °C": {"r²SCAN": -19.4, "r²SCAN+rVV10": -19.3, "PBEsol": -16.3, "HSE06": -21.7, "DD-PBE0": -20.0, "r²SCAN's_slowest_and_fastest_cells": [-21.7, -17.0]}, "400 °C": {"r²SCAN": -5.0, "r²SCAN+rVV10": -4.9, "PBEsol": -3.2, "HSE06": -6.2, "DD-PBE0": -5.3, "r²SCAN's_slowest_and_fastest_cells": [-6.2, -3.6]}}, "by_cell": {"cell 1": {"search": "7 paths that a learned potential proposed, 134 pulls (46 of them drawing together atoms of the film that had lost a bond) and 13 bands met 154 sites and 25 converged saddles, in 14,215 force calls, of which the last 4,802 gained little or nothing.", "barrier_eV": {"r²SCAN": 2.22, "r²SCAN+rVV10": 2.19, "PBEsol": 1.7, "HSE06": 2.34, "DD-PBE0": 2.18}, "r²SCAN": {"lowest_site": {"film's_bonds_changed": {"broken": {"As–Se": 2, "Ge–Se": 2}, "made": {"As–Se": 1, "Ge–Se": 1}}, "neighbours_Å": "Se 2.50, Se 2.50, Se 2.53, Se 2.55, Ge 2.68, Se 2.87", "guest's_Bader_charge_e": 1.19, "cell's_moment_μB": 2.0, "guest's_Hirshfeld_moment_μB": 1.66, "highest_filled_level": {"over_the_film's_valence_edge_eV": 0.16, "share_on_the_guest": 0.2}, "lowest_empty_level": {"over_the_film's_valence_edge_eV": 1.05, "share_on_the_guest": 0.41}, "film's_strain_energy_eV": 3.44, "atoms_within_3.6_Å_of_the_guest_xyz": "Se 2.32 0.84 0.36; Se -0.08 0.73 -2.39; Se -1.02 2.22 0.67; Se -0.13 -2.54 -0.25; Ge -2.59 -0.21 -0.63; Se -0.18 -0.17 2.86; Ge 1.76 1.25 2.61; As -0.62 2.93 -1.59"}, "highest_top": {"distance_from_the_lowest_site_Å": 6.6, "film's_bonds_changed_since_then": {"broken": {"As–Ge": 1, "As–Se": 1, "As–As": 1, "Ge–Se": 2}, "made": {"As–Se": 2, "Ge–Se": 2}}, "neighbours_Å": "Se 2.43, Ge 2.50, As 2.54, As 2.58, Se 2.58, As 2.62", "guest's_Bader_charge_e": 0.96, "cell's_moment_μB": 2.0, "guest's_Hirshfeld_moment_μB": 0.92, "lowest_empty_level": {"over_the_film's_valence_edge_eV": 0.8, "share_on_the_guest": 0.34}, "film's_strain_energy_eV": 4.39, "atoms_within_3.6_Å_of_the_guest_xyz": "Se 0.77 2.29 -0.20; Ge -1.74 -0.11 -1.79; As 1.81 -1.77 0.16; As -0.05 0.57 2.51; Se -2.12 0.34 1.44; As 1.61 -0.64 -1.96; Se -1.85 -2.46 -1.12; As 3.30 -0.08 1.13"}, "hops": [{"top_eV": 1.43, "top_is": "the highest point of a pull or a band, as no saddle converged", "neighbours_at_the_top_Å": "Se 2.44, Se 2.44, Se 2.50, Se 2.83, Se 3.27, Se 3.32", "next_site_eV": 0.42, "neighbours_there_Å": "Se 2.47, Se 2.47, Se 2.52, Se 2.58, As 2.78, Se 2.86", "guest_moves_Å": 2.7, "film's_largest_move_Å": 1.2}, {"top_eV": 1.8, "top_is": "the highest point of a pull or a band, as no saddle converged", "neighbours_at_the_top_Å": "Se 2.30, Se 2.39, Se 2.45, Se 2.51, As 2.87, As 2.97", "next_site_eV": 0.57, "neighbours_there_Å": "Se 2.49, Se 2.52, Se 2.53, Ge 2.60, As 2.60, As 2.79", "guest_moves_Å": 1.4, "film's_largest_move_Å": 1.8}, {"top_eV": 1.2, "neighbours_at_the_top_Å": "Se 2.52, Se 2.57, Se 2.58, As 2.62, As 2.68, Ge 2.73, As 2.88", "next_site_eV": 0.2, "neighbours_there_Å": "Se 2.58, As 2.61, Se 2.62, Se 2.63, As 2.65, Se 2.67, As 2.69", "guest_moves_Å": 1.8, "film's_largest_move_Å": 1.7, "lesser_sites_passed": 1}, {"top_eV": 2.22, "neighbours_at_the_top_Å": "Se 2.43, Ge 2.50, As 2.54, As 2.58, Se 2.58, As 2.62", "next_site_eV": 1.63, "neighbours_there_Å": "Se 2.33, Ge 2.54, As 2.55, Se 2.63, Ge 2.64, Se 2.74", "guest_moves_Å": 4.7, "film's_largest_move_Å": 1.8, "lesser_sites_passed": 5}, {"top_eV": 1.95, "top_is": "the highest point of a pull or a band, as no saddle converged", "neighbours_at_the_top_Å": "Se 2.43, Se 2.49, As 2.52, Ge 2.57, Se 2.60, Ge 2.66", "next_site_eV": 1.21, "neighbours_there_Å": "Se 2.45, Se 2.45, Ge 2.62, As 2.62, As 2.74, Se 2.80", "guest_moves_Å": 1.1, "film's_largest_move_Å": 1.1, "lesser_sites_passed": 1}, {"top_eV": 1.89, "neighbours_at_the_top_Å": "Se 2.33, Se 2.41, As 2.52, Ge 2.52, Ge 3.01, Se 3.27", "next_site_eV": 1.76, "neighbours_there_Å": "Se 2.33, Se 2.36, As 2.52, Ge 2.53, Ge 2.68, Se 2.69", "guest_moves_Å": 1.8, "film's_largest_move_Å": 1.0}], "film's_bonds_changed_at_the_end": {"broken": {"As–Se": 2, "Ge–Se": 1}, "made": {"As–Se": 1, "Ge–Se": 3}}, "lasting_change_in_the_film_eV": 0.02}}, "cell 2": {"search": "369 pulls (154 of them drawing together atoms of the film that had lost a bond) and 20 bands met 351 sites and 20 converged saddles, in 32,160 force calls, of which the last 4,248 gained little or nothing.", "barrier_eV": {"r²SCAN": 2.57, "r²SCAN+rVV10": 2.59, "PBEsol": 2.64, "HSE06": 2.81, "DD-PBE0": 2.7}, "r²SCAN": {"lowest_site": {"film's_bonds_changed": {"broken": {"As–Se": 3, "As–Ge": 1, "Ge–Se": 1}, "made": {"As–Se": 1}}, "neighbours_Å": "Se 2.53, Se 2.54, Se 2.57, As 2.59, Ge 2.61, As 2.65, As 2.69, Se 2.79", "guest's_Bader_charge_e": 1.03, "cell's_moment_μB": 0, "lowest_empty_level": {"over_the_film's_valence_edge_eV": 0.59, "share_on_the_guest": 0.42}, "film's_strain_energy_eV": 3.74, "atoms_within_3.6_Å_of_the_guest_xyz": "Se 2.14 -1.26 0.46; Se -0.42 -1.30 -2.13; Se -2.42 0.23 0.81; As -0.72 -2.35 0.83; Ge -0.98 2.21 0.98; As -0.96 0.96 -2.28; As 1.84 1.79 -0.80; Se 0.19 0.74 2.68"}, "highest_top": {"distance_from_the_lowest_site_Å": 5.6, "film's_bonds_changed_since_then": {"broken": {"As–As": 2, "As–Se": 3}, "made": {"As–As": 2, "As–Se": 3, "As–Ge": 1}}, "neighbours_Å": "Se 2.49, Se 2.57, Se 2.57, As 2.59, As 2.60, Se 2.62", "guest's_Bader_charge_e": 1.0, "cell's_moment_μB": 0.0, "guest's_Hirshfeld_moment_μB": 0.37, "lowest_empty_level": {"over_the_film's_valence_edge_eV": 0.65, "share_on_the_guest": 0.24}, "film's_strain_energy_eV": 3.94, "atoms_within_3.6_Å_of_the_guest_xyz": "Se 0.27 1.32 -2.10; Se -1.37 1.45 1.62; Se 1.97 0.90 1.39; As -2.03 1.48 -0.64; As -1.71 -1.96 -0.07; Se 0.04 -1.97 -1.72; Ge -0.70 -0.43 -3.46"}, "hops": [{"top_eV": 1.79, "top_is": "the highest point of a pull or a band, as no saddle converged", "neighbours_at_the_top_Å": "As 2.40, Se 2.42, Se 2.59, Se 2.62, Se 2.68, As 2.69, As 3.23", "next_site_eV": 0.25, "neighbours_there_Å": "Se 2.43, As 2.45, Se 2.58, As 2.62, As 2.64, Se 2.65, As 2.70", "guest_moves_Å": 1.9, "film's_largest_move_Å": 1.7, "lesser_sites_passed": 1}, {"top_eV": 2.55, "neighbours_at_the_top_Å": "As 2.53, Se 2.53, As 2.54, Se 2.57, Se 2.61, Se 2.65, As 2.86, As 3.14", "next_site_eV": 0.4, "neighbours_there_Å": "Se 2.28, Se 2.47, As 2.51, As 2.56, Se 2.59, As 2.64", "guest_moves_Å": 1.6, "film's_largest_move_Å": 2.3, "lesser_sites_passed": 2}, {"top_eV": 2.57, "top_is": "the highest point of a pull or a band, as no saddle converged", "neighbours_at_the_top_Å": "Se 2.49, Se 2.57, Se 2.57, As 2.59, As 2.60, Se 2.62", "next_site_eV": 1.06, "neighbours_there_Å": "As 2.40, As 2.52, Se 2.53, Se 2.56, Se 2.56, As 2.68, As 2.71, Se 3.15", "guest_moves_Å": 3.0, "film's_largest_move_Å": 2.8, "lesser_sites_passed": 5}, {"top_eV": 2.47, "neighbours_at_the_top_Å": "As 2.43, Se 2.46, Ge 2.49, Se 2.62, Se 2.66, Se 2.76", "next_site_eV": 0.29, "neighbours_there_Å": "Se 2.24, As 2.48, Se 2.50, Ge 2.56, Se 2.65, As 2.89, As 2.90, As 3.09", "guest_moves_Å": 1.1, "film's_largest_move_Å": 1.4, "lesser_sites_passed": 7}, {"top_eV": 1.99, "top_is": "the highest point of a pull or a band, as no saddle converged", "neighbours_at_the_top_Å": "Se 2.33, Se 2.43, Se 2.47, Se 2.49, As 2.88, Ge 2.98", "next_site_eV": 0.22, "neighbours_there_Å": "Se 2.23, Se 2.56, Ge 2.56, Se 2.65, As 2.67, Se 2.70, Se 2.90", "guest_moves_Å": 2.6, "film's_largest_move_Å": 2.0, "lesser_sites_passed": 1}, {"top_eV": 2.13, "top_is": "the highest point of a pull or a band, as no saddle converged", "neighbours_at_the_top_Å": "Se 2.25, Se 2.38, Se 2.44, Se 2.64, Ge 2.69", "next_site_eV": 0.32, "neighbours_there_Å": "Se 2.27, Se 2.42, Se 2.44, Ge 2.65, Se 2.67, Se 2.72", "guest_moves_Å": 2.4, "film's_largest_move_Å": 2.4, "lesser_sites_passed": 1}], "film's_bonds_changed_at_the_end": {"broken": {"As–As": 3, "As–Se": 4, "Ge–Se": 2, "Se–Se": 1}, "made": {"As–As": 3, "As–Se": 4, "As–Ge": 1, "Ge–Se": 1}}, "lasting_change_in_the_film_eV": 0.23}}}, "doubts": ["Some of these results are doubtful; see the notes after them."], "notes_on_the_results": {"doubts": ["At the highest top in cell 1, in PBEsol, a hole lies in the film, or in a new bond between its anions.", "At the highest top in cell 1, in r²SCAN, r²SCAN+rVV10, HSE06 and DD-PBE0, much of the spin lies in the film, away from the guest.", "At the highest top in cell 1, the state in PBEsol has a moment of about 0 μB, but the structure was found with 2.", "At the lowest site in cell 1, the guest binds to or undoes a flaw of the cell's own (As with 4 bonds, Se with 1 bonds), which may hold some of the charge, and may be rarer in a real film.", "In the single step over the highest top in cell 1, one of the film's atoms moves 1.0 Å, and the guest only 0.2 Å. That may be what frees the guest, or a lower chain may avoid it.", "At the highest top in cell 2, the state in HSE06 has opposite spins on different atoms, but the structure was found without spin.", "The highest top in cell 2 is the highest point of a pull or a band, as no saddle converged, so it's rough.", "At the lowest site in cell 2, the guest binds to or undoes a flaw of the cell's own (Se with 1 bonds, Se with 3 bonds), which may hold some of the charge, and may be rarer in a real film."]}, "run_times": ["further relaxations at one charge, in r²SCAN at the searches' cutoff, in our DFT code, 2 runs (101 atoms): 246 to 417 s each on one H100.", "a stretch of the search for hops, in r²SCAN at the searches' cutoff, in our DFT code, 5 runs (101 atoms): 519 to 2,955 s each on one H100.", "searches for saddles and their ends with a learned potential, and not DFT, 4 runs (101 atoms): 508 to 735 s each on one shared H100.", "saddles from proposed paths, in r²SCAN at the searches' cutoff, in our DFT code (101 atoms): 841 s on one H100.", "bands that could complete a lower chain, in r²SCAN at the searches' cutoff, in our DFT code, 2 runs (101 atoms): 85 to 143 s each on one H100.", "single points in r²SCAN, with the search for lower states, in our DFT code, 8 runs (100 to 101 atoms): 270 to 5,355 s each on 8 vCPUs (AMD EPYC 9755, Intel Xeon Platinum 8488C).", "single points in r²SCAN, then r²SCAN+rVV10, then PBEsol, with the search for lower states, in our DFT code, 5 runs (101 atoms): 768 to 2,220 s each on 8 vCPUs (AMD EPYC 9755).", "single points in HSE06, then DD-PBE0, with the search for lower states, in our DFT code, 5 runs (101 atoms): 53 to 95 s each on one H100.", "relaxations of the film with the guest taken out, in r²SCAN at the searches' cutoff, in our DFT code, 2 runs (100 atoms): 858 to 1,300 s each on 4 vCPUs (AMD EPYC 9755)."]}